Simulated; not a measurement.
{"formula": "RaSrI4", "space_group": "R-3m", "property": "electric field gradients and quadrupole couplings", "method": {"name": "r²SCAN+rVV10", "program": "dft", "known_error": "In our tests on 74 crystals, 83 quadrupole couplings of various elements lay typically 10% from the measured ones, and within 25% four times in five, though small ones can be far off."}, "notes": ["The gradients are for atoms at rest. Vzz is the tensor's principal value of largest size. A coupling is the size of eQVzz/h, for the isotope's tabulated quadrupole moment Q (Stone, IAEA, INDC(NDS)-0833, 2021). A site's number counts its element's sites in the structure's order.", "Spin–orbit coupling is left out, which can move the gradients at and beside I. In our tests it moved some heavy elements' by next to nothing, and Bi's in Bi₂Se₃ by over half.", "We haven't compared a gradient at Ra with measurement, so the known error doesn't cover it.", "The remaining notes are on the crystal's structure and ground state.", "Nearly all the compounds of Ra from which the hull is built are copies of like elements' compounds, so a missing competing phase is likelier than usual.", "The gap of a halide in r²SCAN+rVV10 is typically 25 to 35% too narrow, by our tests."], "structure": {"cell": {"a": 5.817, "c": 28.191}, "sites": [["Ra", "3a", 0, 0, 0], ["Sr", "3b", 0, 0, 0.5], ["I", "6c", 0, 0, 0.1297], ["I", "6c", 0, 0, 0.3795]], "relaxed_in": "r²SCAN+rVV10", "starting_structure": "a guess, made by putting other elements into another crystal's structure, with its cell estimated from like compounds, by learned potentials and a fit to DFT's volumes"}, "values": {"sites": {"Ra": {"Vzz_1e21_V_per_m2": -0.92, "asymmetry": 0.0}, "Sr": {"Vzz_1e21_V_per_m2": -0.64, "asymmetry": 0.0, "isotope": "87Sr", "quadrupole_coupling_size_MHz": 4.69, "highest_NQR_line_MHz": 0.781}, "I1": {"Vzz_1e21_V_per_m2": -2.47, "asymmetry": 0.0, "Vzz_axis": "along c (towards a neighbouring Ra)", "isotope": "127I", "quadrupole_coupling_size_MHz": 41.1, "highest_NQR_line_MHz": 12.3}, "I2": {"Vzz_1e21_V_per_m2": 2.84, "asymmetry": 0.0, "Vzz_axis": "along c (towards a neighbouring Sr)", "isotope": "127I", "quadrupole_coupling_size_MHz": 47.2, "highest_NQR_line_MHz": 14.2}}}, "ground_state": {"method": "r²SCAN+rVV10", "program": "dft", "energy_above_hull_meV_per_atom": 53, "magnetic_order": "none"}, "notes_on_the_results": {"notes": ["By Löwdin's projections, I1's p orbital along the axis of Vzz holds 1.81 electrons, and the two across it 1.80 each on average; I2's p orbital along the axis of Vzz holds 1.79 electrons, and the two across it 1.79 each on average. These counts move charge from anions to cations, so they compare only between sites with like neighbours, and to about 0.03 electron. In our tests an imbalance of under 0.2 electron followed the gradient poorly."]}, "run_times": {"this_property": ["r²SCAN+rVV10 single point with electric field gradients (6 atoms, 196 k-points): 27 s on 4 vCPUs (Intel Xeon).", "r²SCAN+rVV10 single point (6 atoms, 196 k-points): 46 s on 4 vCPUs (Intel Xeon).", "Together these used 4.9 vCPU-minutes."]}}